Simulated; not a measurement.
{"formula": "CaBi2O4", "space_group": "C2/m", "property": "Seebeck coefficient against doping and temperature", "of": {"carriers": "holes"}, "method": {"name": "Boltzmann equation at a constant relaxation time, on r²SCAN's bands with spin–orbit coupling", "program": "The DFT code and BoltzTraP2 26.3.1", "known_error": "In our only tests with gaps over 1 eV in r²SCAN, on three oxides and TiCoSb, whose gaps reach 2.2 eV, it fell short of all 14 measured coefficients, typically by a third."}, "notes": ["BoltzTraP2 interpolated the bands from 352 k-points that symmetry leaves distinct, and misses further points near the edges by about 1 meV.", "Each mass is that of one parabolic band with as many holes and the same conductivity or Seebeck coefficient.", "The values without an axis are for grains of all orientations side by side. In so low a symmetry the axes are the conductivity's principal ones, which are found anew at each doping and temperature.", "While one sign of carrier conducts, the coefficient depends on how the relaxation time changes with energy, and not on its length. The second set of values has scattering in proportion to the density of states, which in doped crystals missed measurements by more, nearly always falling short, and sometimes had the wrong sign.", "Doping only moves the Fermi level in the static crystal's bands, which is crude at 10²¹ per cm³. Phonon drag and polarons are left out, and whether the crystal can be so doped or so heated isn't calculated."], "caution": "Some of these results are doubtful; see the notes after them.", "values": {"net_doping_per_cm3": [1e+18, 1e+19, 1e+20, 1e+21], "seebeck_coefficient_microvolt_per_K": {"300 K": [716, 518, 321, 140], "600 K": [804, 605, 408, 216], "900 K": [845, 646, 448, 252]}, "seebeck_coefficient_with_scattering_by_density_of_states_microvolt_per_K": {"300 K": [670, 472, 276, 94], "600 K": [764, 565, 368, 184], "900 K": [824, 625, 428, 237]}, "seebeck_coefficient_by_axis_microvolt_per_K": {"best conducting": {"300 K": [707, 509, 312, 132], "600 K": [800, 601, 404, 217], "900 K": [851, 653, 455, 261]}, "second": {"300 K": [721, 523, 327, 151], "600 K": [812, 614, 416, 224], "900 K": [849, 650, 452, 255]}, "third": {"300 K": [740, 542, 343, 150], "600 K": [802, 603, 404, 199], "900 K": [815, 617, 418, 214]}}, "conductivity_over_relaxation_time_1e18_per_ohm_m_s": {"300 K": [0.0084, 0.084, 0.83, 7.8], "600 K": [0.0072, 0.072, 0.72, 6.9], "900 K": [0.0065, 0.065, 0.65, 6.3]}, "conductivity_over_relaxation_time_by_axis_1e18_per_ohm_m_s": {"best conducting": {"300 K": [0.015, 0.15, 1.4, 13], "600 K": [0.012, 0.12, 1.2, 11], "900 K": [0.011, 0.11, 1.1, 10]}, "second": {"300 K": [0.0066, 0.066, 0.65, 6.3], "600 K": [0.0061, 0.061, 0.61, 5.9], "900 K": [0.0056, 0.056, 0.56, 5.5]}, "third": {"300 K": [0.004, 0.04, 0.4, 4.1], "600 K": [0.0039, 0.039, 0.39, 3.6], "900 K": [0.0032, 0.032, 0.32, 3.0]}}, "fermi_level_below_the_valence_band_top_eV": {"300 K": [-0.15, -0.09, -0.03, 0.05], "600 K": [-0.36, -0.24, -0.12, 0.01], "900 K": [-0.59, -0.41, -0.23, -0.04]}, "conductivity_mass_in_electron_masses": {"300 K": [3.4, 3.4, 3.4, 3.6], "600 K": [3.9, 3.9, 3.9, 4.1], "900 K": [4.3, 4.3, 4.3, 4.5]}, "seebeck_mass_in_electron_masses": {"300 K": [5.6, 5.6, 5.6, 5.5], "600 K": [5.5, 5.5, 5.5, 5.5], "900 K": [5.1, 5.1, 5.0, 5.0]}, "highest_power_factor_over_relaxation_time_1e10_W_per_m_K2_s": {"300 K": 15, "600 K": 32, "900 K": 40}, "doping_at_that_power_factor_per_cm3": {"300 K": 1e+21, "600 K": 1e+21, "900 K": 1e+21}, "seebeck_coefficient_at_that_power_factor_microvolt_per_K": {"300 K": 143, "600 K": 216, "900 K": 252}, "gap_of_these_bands_eV": 2.17}, "structure": {"cell": {"a": 11.241, "b": 3.519, "c": 6.653, "beta": 112.82}, "sites": [["Ca", "2a", 0, 0, 0], ["Bi", "4i", 0.2131, 0, 0.7294], ["O", "4i", 0.1831, 0, 0.3236], ["O", "4i", 0.368, 0, 0.0434]], "relaxed_in": "r²SCAN", "starting_structure": "a calculated one from the Alexandria database"}, "ground_state": {"method": "r²SCAN", "program": "dft", "energy_above_hull_meV_per_atom": 27, "magnetic_order": "none"}, "notes_on_the_results": {"notes": ["The bands have a gap of 2.17 eV, against a gap of 2.24 eV without spin–orbit coupling.", "Within 0.3 eV of their top, the valence bands have maxima at Γ (one valley) and at the zone-boundary point k = (1, 0, −0.5) (one valley, 0.18 eV lower). Here k is in the reciprocal axes of the conventional cell. Valleys with a barrier of under 15 meV between them count as one.", "The highest power factor is sought among the dopings of 10¹⁷ to 10²¹ per cm³ that give the coefficient the carriers' own sign, and leave the Fermi level within 0.5 eV of the gap. At 600 and 900 K it is still rising at one of those limits.", "The remaining notes are on the crystal's structure and ground state.", "The crystal lies 27 meV per atom above another structure of this formula, one from the Materials Project in space group C2/c.", "Without spin–orbit coupling, a wide gap in r²SCAN of an oxide of Bi is typically within about 10% of the measured edge of absorption."]}, "run_times": {"this_property": ["r²SCAN+SOC single point with band energies, 3 runs (7 atoms, 80 k-points): from 8 s (bands at 33 k-points) to 19 s (bands at 247 k-points) on 16 vCPUs (AMD EPYC), summing to 40 s.", "BoltzTraP2, band interpolation and Boltzmann transport (7 atoms, 6 bands, 352 irreducible k-points): 7 s on 4 vCPUs (AMD EPYC).", "BoltzTraP2, band interpolation and search for valleys (7 atoms, 6 bands, 352 irreducible k-points): 4 s on 4 vCPUs (AMD EPYC).", "Together these used 11 vCPU-minutes."]}}